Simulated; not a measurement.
{"formula": "Sc3AgGa5", "space_group": "P-62m", "property": "optical response and colour of a metal", "method": {"name": "r²SCAN", "program": "dft", "known_error": "In our tests on 21 metals, its reflectance near 633 nm missed the measured one by 4 percentage points in the median, but by 19 to 28 in copper, TiN and AuAl₂, and in an earlier test by 38 in VN."}, "notes": ["The spectrum is that of independent particles, without local fields or spin–orbit coupling. The free electrons' damping isn't calculated, but taken as 0.1 eV. The transitions between bands are smeared by 0.1 eV, and their lifetimes, which would smooth peaks and dips, are left out.", "A reflectance is a flat surface's at normal incidence, and the colour is that of its mirror reflection in daylight. They and ε are means over polarisations. The film is free-standing and has that mean ε, and the sunlight is AM1.5G. The sphere is far smaller than the wavelength, and a value for a range is a mean over photon energy.", "The lowest plasmon is taken as the first energy at which ε₁ rises through zero with an ε₂ under 2, or under 5 if that zero is sharp. The strongest peak of energy loss can lie far higher. Over 8 eV ε₁ often grazes zero, so the plasmon can be many eV wide, and another zero could have counted. Its energy hasn't been tested against measurement."], "values": {"unscreened_plasma_energy_of_free_electrons_eV": 3.08, "least_unscreened_plasma_energy_over_polarisations_eV": 2.96, "polarisation_of_plasmon_and_onset": "none, as they are those of the mean ε", "lowest_plasmon_eV": 14.41, "interband_onset_eV": null, "reflectance_percent": {"450 nm": 57, "550 nm": 55, "633 nm": 57, "650 nm": 57}, "permittivity_at_633_nm": {"ε1": 5.3, "ε2": 29}, "interband_ε2": {"0.5 eV": 23, "0.75 eV": 26, "1 eV": 24, "1.25 eV": 23, "1.5 eV": 28, "2 eV": 29, "3 eV": 17, "5 eV": 9.3}, "colour_CIELAB": {"L*": 79, "a*": 1, "b*": 0, "C*": 1}, "sunlight_absorbed_by_an_opaque_piece_percent": 45, "daylight_through_a_10_nm_film_percent": 17, "width_of_hyperbolic_range_eV": 0.0, "absorption_of_a_small_sphere_in_water_um2_per_um3": {"400 to 700 nm": 11, "700 to 1350 nm": 3.5}, "mean_interband_ε2_from_800_to_2500_nm": 24}, "structure": {"cell": {"a": 6.668, "c": 4.158}, "sites": [["Sc", "3f", 0.4294, 0, 0], ["Ag", "1a", 0, 0, 0], ["Ga", "2d", "1/3", "2/3", 0.5], ["Ga", "3g", 0.748, 0, 0.5]], "relaxed_in": "r²SCAN", "starting_structure": "a guess, made by putting other elements into another crystal's structure, and relaxing or resizing it with learned potentials"}, "ground_state": {"method": "r²SCAN", "program": "dft", "energy_above_hull_meV_per_atom": 0, "magnetic_order": "none"}, "notes_on_the_results": {"notes": ["The free electrons' plasma energy is 3.08 eV (3.1 across c and 3.0 along c). The mean ε₁ first rises through zero at 0.55 eV, but with an ε₂ of 28 that is too damped to count as a plasmon. The lowest zero that is sharp, or has little loss, is the plasmon at 14.41 eV.", "Up to 8 eV, the mean ε₂ of the transitions between bands has a local peak of 35 at 1.7 eV. It is already over 1 at 0.3 eV, the lowest energy that is looked at, so no onset is given. A clear window, in which it stays under 1 just above the plasmon, is looked for only where the plasmon lies under 5 eV.", "At 633 nm, depending on the polarisation, it reflects 58% across c and 55% along c, a contrast of 3 points.", "The absorption of a small sphere of it in water has no strong, clear peak between 0.5 and 5 eV, but rises to 57 μm² per μm³ by 5 eV. The sphere's plasmon needs ε₁ near −3.5 and a small ε₂.", "From 2.44 eV to 4.18 eV, ε₁ is negative for one polarisation and positive for another, and that is the widest of several such stretches. But to count as hyperbolic it has to be larger in size than ε₂ in both, and no such range is 0.05 eV wide. Within that stretch it comes nearest at 3.51 eV, where ε is −5.8 + 18i across c and 4.7 + 14i along c."]}, "run_times": {"this_property": ["r²SCAN single point with independent-particle optics (9 atoms, 539 k-points, 63 empty bands): 23 min on 4 vCPUs (AMD EPYC)."]}}